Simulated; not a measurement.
{"formula": "NaTl2AsF6", "space_group": "Fm-3m", "property": "band gap", "method": {"name": "HSE06, without phonons or spin–orbit coupling, but for the values that name the coupling", "program": "dft", "known_error": "In our tests on ten halides of Tl or Pb, HSE06 without spin–orbit coupling missed the measured gap by 0.3 eV on average, either way."}, "notes": ["HSE06's band edges were sought on its k-mesh, at points where the ground state's bands lie at or near their edges, and where its own levels pointed to a narrower gap. So a place that symmetry doesn't fix is usually taken from those bands, and is only rough.", "The change that spin–orbit coupling makes to the gap is from HSE06 made self-consistent with it.", "In our tests on five halides of Tl or Pb, HSE06's gap with the coupling was 0.4 to 1.0 eV narrower than the measured one.", "Coordinates of k are in the reciprocal axes of the conventional cell."], "values": {"band_gap_eV": 4.9, "gap_type": "indirect, but nearly direct", "valence_top_at": "near k = (1, 0.48, 0)", "conduction_bottom_at": "X", "least_direct_gap_eV": 4.92, "least_direct_gap_at": "near k = (1, 0.48, 0)", "band_gap_with_spin_orbit_eV": 4.64, "gap_type_with_spin_orbit": "indirect", "least_direct_gap_with_spin_orbit_eV": 4.68}, "structure": {"cell": {"a": 8.632}, "sites": [["Na", "4a", 0, 0, 0], ["Tl", "8c", 0.25, 0.25, 0.25], ["As", "4b", 0.5, 0.5, 0.5], ["F", "24e", 0.2617, 0, 0]], "relaxed_in": "r²SCAN", "starting_structure": "a calculated one from the Open Quantum Materials Database"}, "ground_state": {"method": "r²SCAN", "program": "dft", "energy_above_hull_meV_per_atom": 53, "band_gap_eV": 4.02, "band_gap_with_spin_orbit_eV": 3.74, "magnetic_order": "none"}, "notes_on_the_results": {"notes": ["The remaining notes are on the crystal's structure and ground state.", "The crystal's relaxation began in space group R-3 with 10 atoms in the primitive cell, and ended within 0.03 Å of the higher symmetry of space group Fm-3m."]}, "run_times": {"this_property": ["HSE06 single point with band energies, 2 runs (10 atoms, 3×3×3 k-mesh): 8 s (bands at 5 k-points) and 9 s (bands at 3 k-points) on 16 vCPUs (Intel Xeon).", "HSE06+SOC single point with band energies (10 atoms, 3×3×3 k-mesh, bands at 3 k-points): 1.9 min on 16 vCPUs (Intel Xeon).", "Together these used 36 vCPU-minutes."]}}